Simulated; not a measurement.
{"formula": "CeEuAu2", "space_group": "P2_1/m", "property": "magnetic ground state among collinear orders", "method": {"name": "r²SCAN", "program": "dft", "known_error": "On compounds of Ce, Yb and the actinides in our tests, it told rightly whether a magnet has a net moment or is an antiferromagnet in 29 of 41, and gave moments to 30 of 43 that have no magnetic order. Its competing phases and elements may have used any of our builds. Put on one zero, their energies agreed within 0.13 meV per atom in nine of ten, but about one magnetic run in fifty ended in another state."}, "notes": ["The moments are spins alone, and a site's is that within a sphere whose radius is about 0.4 of its atom's shortest bond.", "The polarisation is averaged over about 0.1 eV.", "Eu's filled 4f levels lie too high, and can add states of one spin at the Fermi level, so the polarisation may be far too large.", "r²SCAN leaves the 4f electron of trivalent Ce at the Fermi level, which can make an insulator a metal. A partly filled 4f shell has several states in r²SCAN, and a calculation can end in one that is up to 0.1 eV per atom above the lowest. r²SCAN puts Eu's filled 4f levels too high, which narrows the gap of a compound of divalent Eu or closes it, and its volume can be 5% too small.", "r²SCAN can give a metal moments that are too large, or that the real one lacks, and can choose the wrong order.", "The moment on Ce is the spin alone, without the orbital moment, which opposes the spin and is usually larger."], "caution": "Some of these results are doubtful; see the notes after them.", "values": {"magnetic_order": "ferromagnetic", "kind_of_order_is_decided_in_this_method": true, "net_moment_μB_per_formula_unit": 8.48, "magnetisation_T": 0.92, "site_moments_μB": {"Ce": 1.09, "Eu": 6.84}, "spin_polarisation_at_fermi_level_percent": 31, "list_of_orders": [{"order": "spins opposed in all of the Ce–Eu pairs at 3.90 Å, none at 3.95 Å and all at 4.04 Å", "energy_meV_per_magnetic_atom": -3.5}, {"order": "spins opposed in half of the Ce–Eu pairs at 3.90 Å, 2/3 at 3.95 Å and all at 4.04 Å", "energy_meV_per_magnetic_atom": -3.1}, {"order": "spins opposed in half of the Ce–Eu pairs at 3.90 Å, 1/3 at 3.95 Å and none at 4.04 Å", "energy_meV_per_magnetic_atom": -1.9}, {"order": "spins opposed in half of the Ce–Eu pairs at 3.90 Å, 1/3 at 3.95 Å and all at 4.04 Å", "energy_meV_per_magnetic_atom": -1.6}, {"order": "parallel spins", "energy_meV_per_magnetic_atom": 0}, {"order": "Ce opposed to Eu (spins opposed in all of the Ce–Eu pairs at 3.90 Å, all at 3.95 Å and all at 4.04 Å)", "energy_meV_per_magnetic_atom": 1.5}]}, "structure": {"cell": {"a": 5.897, "b": 4.8, "c": 7.592, "beta": 91.86}, "sites": [["Ce", "2e", 0.1451, 0.25, 0.3153], ["Eu", "2e", 0.3549, 0.25, 0.8136], ["Au", "2e", 0.656, 0.25, 0.4649], ["Au", "2e", 0.8561, 0.25, 0.9565]], "relaxed_in": "r²SCAN", "starting_structure": "a calculated one from the Open Quantum Materials Database"}, "ground_state": {"method": "r²SCAN", "program": "dft", "energy_above_hull_meV_per_atom": 8}, "notes_on_the_results": {"notes": ["By their coarse meshes of k-points, the list's energies can be several meV off.", "This is the lowest state found from 27 collinear starts. The list's distances and energies, per Ce or Eu atom, are from rougher runs with fewer k-points, on the structure relaxed from parallel spins. With the full k-points, and relaxed only where that promised a gain, the best other state lies 6.3 meV per Ce or Eu atom higher. The list leaves out further states, from −0.5 up.", "Its bands and formation energy have no values with spin–orbit coupling, since the run with it ended with other moments than the run without, which may or may not be the coupling's doing.", "The sizes of their spin moments in μB with the coupling, and in brackets without it, are: Ce 0.99 (1.11), Eu 6.77 (6.84), net 6.03 (8.54) per formula unit."]}}